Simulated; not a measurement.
{"formula": "C18H20N2O6S2", "space_group": "C2", "property": "refractive index and optical absorption", "method": {"name": "r²SCAN+rVV10 by independent particles, moved to HSE06's gap, without excitons, local fields, phonons or spin–orbit coupling", "program": "dft", "known_error": "In our tests on three crystals of molecules or rare-gas atoms the refractive index was 6 to 9% too high, partly because their relaxed cells are denser than the measured ones."}, "notes": ["Local fields, which are strong in a molecule or a molecular ion, would lower the index most along its bonds, and can halve the birefringence, though they hardly changed a carbonate's.", "The onsets rest on HSE06's gap, which is too narrow in such crystals, and leave out excitons, which lower a real edge and so take back much of that error, or reverse it. In our two tests, that gap lay 0.3 and 0.4 eV above the measured edge of absorption.", "Coordinates of k are in the reciprocal axes of the conventional cell.", "The remaining notes are on the crystal's structure and ground state.", "In a crystal of molecules, the gap in r²SCAN+rVV10 was typically 35 to 45% narrower than by G₀W₀ in our tests."], "values": {"refractive_index_at_long_wavelengths": 1.71, "electronic_permittivity": 2.93, "refractive_index_at_589_nm": 1.74, "refractive_index_at_589_nm_by_polarisation": {"along a": 1.67, "along b": 1.7, "perpendicular to the ab plane": 1.84}, "birefringence_at_long_wavelengths": 0.154, "birefringence_at_589_nm": 0.171, "abbe_number": 38, "onset_of_direct_absorption_at_1_per_μm_eV": 4.45, "onset_above_band_gap_eV": 0.29, "onset_of_direct_absorption_at_10_per_μm_eV": 5.46, "direct_absorption_at_589_nm_per_μm": 0, "efficiency_of_an_ideal_solar_cell_0.5_μm_thick_by_direct_absorption_percent": 0.0}, "structure": {"cell": {"a": 16.733, "b": 7.613, "c": 7.427, "beta": 107.44}, "sites": [["C", "4c", 0.037, 0.0212, 0.3494], ["C", "4c", 0.0502, 0.9505, 0.6738], ["C", "4c", 0.1175, 0.9848, 0.8596], ["C", "4c", 0.1578, 0.522, 0.1835], ["C", "4c", 0.175, 0.0547, 0.6085], ["C", "4c", 0.1789, 0.5, 0.3701], ["C", "4c", 0.1967, 0.9634, 0.8006], ["C", "4c", 0.22, 0.5318, 0.0739], ["C", "4c", 0.2327, 0.9844, 0.5018], ["H", "4c", 0.0922, 0.5325, 0.1016], ["H", "4c", 0.11, 0.1193, 0.9042], ["H", "4c", 0.1128, 0.896, 0.9712], ["H", "4c", 0.1307, 0.4963, 0.4409], ["H", "4c", 0.1673, 0.0911, 0.2661], ["H", "4c", 0.1828, 0.1974, 0.6256], ["H", "4c", 0.2053, 0.8237, 0.7756], ["H", "4c", 0.2159, 0.4812, 0.8147], ["H", "4c", 0.2166, 0.8455, 0.468], ["H", "4c", 0.2279, 0.6696, 0.0382], ["O", "4c", 0.0607, 0.0713, 0.2167], ["O", "4c", 0.1899, 0.4317, 0.9052], ["O", "4c", 0.2277, 0.0786, 0.3322], ["N", "4c", 0.085, 1.0153, 0.5315], ["S", "4c", 0.0289, 0.7043, 0.6445]], "relaxed_in": "r²SCAN+rVV10", "starting_structure": "a measured one from the Crystallography Open Database"}, "ground_state": {"method": "r²SCAN+rVV10", "program": "dft", "energy_above_hull_meV_per_atom": 233, "magnetic_order": "none"}, "notes_on_the_results": {"notes": ["Every transition is moved up by 1.03 eV, which makes the least direct gap 4.17 eV, as in HSE06. That is also its band gap, to within 0.02 eV.", "The transition across r²SCAN+rVV10's least direct gap, at the zone-boundary point k = (1, 0, −0.5), is forbidden or nearly so: its Kane energy 2|p|²/m is under 0.01 eV. The first transition at that point whose mean Kane energy is 1 eV or more lies 2.06 eV higher.", "Some polarisation reaches 1 per μm at 4.18 eV, and each has done so by 4.82 eV. But they don't all reach it at once until 5.17 eV.", "Up to 11 eV, the mean ε₂, smoothed by 0.1 eV, has peaks of 1.8 at 5.9 eV, 2.2 at 6.3 eV, 1.8 at 7.0 eV and 2.1 at 8.1 eV.", "The remaining notes are on the crystal's structure and ground state.", "Its volume ends 8% smaller and its cell's b ends 7% shorter than in the measured structure from which it began. The calculation leaves out thermal and zero-point expansion."]}, "run_times": {"this_property": ["HSE06 single point with band energies (48 atoms, 15 k-points, bands at 6 k-points): 28 s on 16 vCPUs (AMD EPYC).", "r²SCAN+rVV10 single point with independent-particle optics (48 atoms, 48 k-points, 188 bands, k·p interpolation between the k-points): 41 s on 16 vCPUs (AMD EPYC).", "r²SCAN+rVV10 single point with independent-particle optics (48 atoms, 48 k-points, 1 k-point for the optics, 67 empty bands): 36 s on 16 vCPUs (AMD EPYC).", "Together these used 28 vCPU-minutes."]}}